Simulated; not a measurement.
{"formula": "CeU2O7", "space_group": "C2/m", "property": "Bader charges", "method": {"name": "r²SCAN+U (U = 1 eV on Ce and 1 eV on uranium), with Bader's analysis of the density", "program": "our DFT code", "known_error": "In our tests on over 100 crystals, our DFT code's and VASP's mean charges of an element differed by 0.01 e in the median, and by about 0.3 e at most, in perchlorates, where our DFT code's match a calculation with all the electrons."}, "notes": ["Sites are numbered by element in the order of the structure's list, and are given only where an element's atoms differ by 0.05 e or more.", "A Bader charge is not an oxidation state: in a salt it's usually smaller, and in an alloy it also counts how the atoms share the space.", "Our own script averages the atoms' charges, and gives any maximum of the density on a bond between two like atoms of a non-metal or metalloid to those atoms.", "The values leave out spin–orbit coupling.", "The remaining notes are on the crystal's structure and ground state.", "The ground state's moments on uranium are the spins alone, without the orbital moments that spin–orbit coupling brings. The real moments on uranium, and their order, may be quite different, or they may vanish.", "An order of f orbitals can distort a crystal far more here than it really does.", "The ground state's two gaps alone don't show whether spin–orbit coupling has inverted the bands.", "In our tests on UO₂, CeO₂ and CeF₃, the gap in r²SCAN+U was about 1 to 3 eV too narrow (against the measured gaps in Chen and Kaltsoyannis, J. Phys. Chem. C 126, 11426, 2022; Lukens et al., Chemical Science, 2023; and Itoh et al., Journal of Luminescence, 2009).", "With spin–orbit coupling a gap in r²SCAN+U is usually too narrow, unless the bands are inverted, so it needn't be nearer the real one than the gap without.", "r²SCAN+U can choose the wrong magnetic order, or give one to a crystal that really has none."], "values": {"mean_charges_e": {"Ce": 2.42, "U": 2.9, "O": -1.18}, "charges_of_unlike_sites_e": {"O1": -1.08, "O2": -1.2, "O3": -1.16, "O4": -1.22}, "mean_basin_volumes_Å3": {"Ce": 14.9, "U": 14.9, "O": 12.8}}, "structure": {"cell": {"a": 6.521, "b": 3.995, "c": 10.594, "beta": 103.73}, "sites": [["Ce", "2a", 0, 0, 0], ["U", "4i", 0.4407, 0, 0.2994], ["O", "2d", 0, 0.5, 0.5], ["O", "4i", 0.0802, 0, 0.2221], ["O", "4i", 0.2205, 0, 0.6672], ["O", "4i", 0.3638, 0, 0.0785]], "relaxed_in": "r²SCAN+U (U = 1 eV on Ce and 1 eV on uranium)", "starting_structure": "a calculated one from the Alexandria database"}, "ground_state": {"method": "r²SCAN+U", "program": "our DFT code", "energy_above_hull_meV_per_atom": 62, "magnetic_order": "antiferromagnetic"}, "notes_on_the_results": {"notes": ["The remaining notes are on the crystal's structure and ground state.", "The crystal's relaxation began in space group R-3m with 10 atoms in the primitive cell, and didn't keep that symmetry."]}, "run_times": {"this_property": ["Our DFT code, r²SCAN+U single point with Bader charges (20 atoms, 392 k-points, spin-polarised): 4.4 min on 16 vCPUs (Intel Xeon)."]}}